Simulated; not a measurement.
{"formula": "Mg3Ir2PdIn3", "space_group": "P-62m", "property": "orbital make-up of the electronic states", "method": {"name": "r²SCAN, with Löwdin's projections of the states", "program": "our DFT code", "known_error": "In our tests on 61 crystals, our DFT code and VASP agreed within 0.05 eV on a centre and 1 point on a share nine times in ten, but another choice of orbitals often changes a share by 10 to 60% of itself, and typically moves a centre by 0.1 eV, or by 0.3 for an early metal's d and 0.7 for a metal's p."}, "notes": ["Our DFT code projects the states on free atoms' orbitals, made orthogonal by Löwdin's method, and our own script averages over energy, so counts and shares are approximate.", "A shell's centre is the mean energy of the middle 80% of its filled states, over all its element's atoms, and its marks are the means around their 10% and 90% points. Its count includes its share of the bonds, so a formally empty shell has one too.", "Energies are from the Fermi level, and states are counted down to −12 eV, or −17 for In 5s and In 5p. A shell may have gaps between its marks, so its centre is a mean and needn't be a level. Weight in a distant band can pull a mark far out, and the centre too.", "Densities of states are of both spins, and are converged to about 5%, except beside narrow peaks and in dips. Those at the Fermi level are averaged over about 0.1 eV, so beside a steep edge they take in its tail.", "The rest of the states lies in shells that aren't named, such as most elements' outer s, or in no orbital, as between the atoms. Most metals' empty p shells aren't projected on, so their neighbours' counts and shares take in part of that weight.", "These states are calculated without spin–orbit coupling, which would split In 5p and Ir 5d."], "values": {"filled_shells": {"Ir 5d": {"electrons_per_atom": 8.4, "centre_eV": -2.15, "lower_mark_eV": -3.7, "upper_mark_eV": -0.9}, "Pd 4d": {"electrons_per_atom": 9.4, "centre_eV": -3.46, "lower_mark_eV": -4.8, "upper_mark_eV": -2.2}, "In 5s": {"electrons_per_atom": 1.3, "centre_eV": -6.03, "lower_mark_eV": -8.5, "upper_mark_eV": -1.4}, "In 5p": {"electrons_per_atom": 2.5, "centre_eV": -3.43, "lower_mark_eV": -6.7, "upper_mark_eV": -0.6}}, "states_at_the_fermi_level_per_eV_per_atom": 0.36, "mean_states_per_eV_per_atom_in_ranges_from_the_fermi_level": {"−1.5 to 0 eV": 0.6, "−0.3 to 0 eV": 0.36, "0 to 0.3 eV": 0.35, "0 to 1.5 eV": 0.34}, "shares_at_the_fermi_level_percent": {"In 5p": 41, "Ir 5d": 27, "In 5s": 7, "Pd 4d": 5, "the rest": 20}, "states_at_the_fermi_level_per_eV_per_atom_of_its_element": {"Ir 5d": 0.44, "Pd 4d": 0.17, "In 5s": 0.081, "In 5p": 0.44}}, "structure": {"cell": {"a": 7.685, "c": 3.162}, "sites": [["Mg", "3f", 0.3858, 0, 0], ["Ir", "2d", "1/3", "2/3", 0.5], ["Pd", "1a", 0, 0, 0], ["In", "3g", 0.7087, 0, 0.5]], "relaxed_in": "r²SCAN", "starting_structure": "a calculated one from the Alexandria database"}, "ground_state": {"method": "r²SCAN", "program": "our DFT code", "energy_above_hull_meV_per_atom": 79, "magnetic_order": "none"}, "notes_on_the_results": {"notes": ["Within 1.5 eV of the Fermi level the density of states, per eV and atom and averaged over about 0.1 eV, is highest (0.89) at −1.05 eV. Within 1.5 eV of the Fermi level it is lowest (0.26) at the upper end of that range."]}, "run_times": {"this_property": ["Our DFT code, r²SCAN single point with density of states (9 atoms, 396 k-points, 2,100-point k-mesh for the density of states): 21 s on 16 vCPUs (AMD EPYC)."]}}